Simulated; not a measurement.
{"material": "amorphous SiO₂/largely crystalline HfO₂ with an oxide layer of 75% Dy and 25% Ca", "family": "dipole layers between amorphous silica and largely crystalline hafnia", "design": {"dopant": "Ca", "codopant": "Dy", "share": 75}, "added_cations_1e14_per_cm2": {"Ca": 1.81, "Dy": 5.44}, "method": "Learned potentials made this structure. NEP89 quenched the two films, and PET-MAD relaxed them, and then, with every mass set to 25 u, melted the middle of the stack at 5000 K, held it at 3200 K for 4.5 ps, cooled it to 1400 K in 9 ps and then to 100 K, and relaxed it. r²SCAN in our DFT code at 500 eV (PAW, Γ point, dipole correction) then relaxed it for up to 12 steps, towards 0.12 eV/Å. Atoms tagged 0 stayed where the potentials put them, and those tagged 2 moved as one body. The undoped stacks' and crystalline oxides' values were calculated beforehand in our DFT code, with the same PAW files. A threshold shift is the vacuum step of a blank, which is the same stack with a layer of HfO₂, less this stack's. The learned potential is poor for open 4f shells, so it melted Y in place of Dy, and only the DFT relaxation tells the two apart. There Dy is trivalent, with its 4f electrons held in the core, so their levels are left out of the gap.", "check_against_measurements": "This method missed its check: for six elements, differences between mean shifts were 0.32 V off, where 0.25 was allowed and predicting no change gives 0.44. That supports a large change's direction, and not its size. The other quantities are unchecked. No measured shift was compared for Ca. Measured with Dy alone, in other stacks: about −0.25 V from a 1 nm cap, of which an unknown share reached the interface (Van Elshocht et al., Journal of Vacuum Science and Technology B 27, 209, 2009).", "limits": "There is no silicon channel, gate metal or fixed charge, and the layer was put at the interface by hand. The potentials have no explicit long-range electrostatics. PET-MAD's energies favour large dipoles more than r²SCAN's do, so it probably exaggerates differences between layers. The slab's free faces can set its gap. The melt's height is fixed by an assumed volume for each oxide, which the added thickness mostly repeats.", "note": "This is one small glass. Its step scatters from glass to glass by 0.6 to 1.2 V, depending on the layer, so only the mean of many is a prediction. A state's shares are as our DFT code divides it among the atoms, and another division would give other shares.", "caution": "Some of these results are doubtful; see the notes after them.", "zero_of_the_shifts": "The blank only adds HfO₂ to HfO₂, which should shift nothing, yet its vacuum step lies 0.26 ± 0.05 V from that of the stack with no layer, for an unknown cause. So the zero of these shifts is unsure by about that much, and those from the blank were mostly more negative than the measured ones.", "threshold_shift_of_all_cells_V": {"mean": -0.595, "standard_error": 0.078, "cells": 128, "mean_from_the_stack_with_no_layer": -0.33}, "r2SCAN": {"vacuum_step_hafnia_less_silica_eV": -0.784, "slab_gap_eV": 4.543, "highest_filled_state_shares": {"O": 0.95, "Si": 0.0, "Hf": 0.04, "Dy": 0.0, "Ca": 0.0}, "lowest_empty_state_shares": {"O": 0.53, "Si": 0.03, "Hf": 0.29, "Dy": 0.09, "Ca": 0.07}, "threshold_shift_V": -0.76, "largest_force_left_eV_per_angstrom": 0.116, "dopants": {"Ca": {"effective_coordination_number": 3.97, "oxygen_bond_angstrom": 2.297, "share_of_its_oxygens_on_Si": 0.22, "share_of_its_oxygens_on_Hf": 0.67}, "Dy": {"effective_coordination_number": 5.13, "oxygen_bond_angstrom": 2.259, "share_of_its_oxygens_on_Si": 0.36, "share_of_its_oxygens_on_Hf": 0.55}}, "Si_O_Si_bridges": 44, "oxygens_on_one_Si": 8, "O_O_bonds": 0}, "structure_from_the_learned_potentials": {"cell_angstrom": [10.5, 10.5, 29.0], "elements": "O Si Si Si O O O Si O O O O O O O Si O O Si Si O O Si O O Si O O Si O Si O Si O Si O O O Si O O O O O Si Si O O O Si O O O O Si O O Si O O O O O Si O Si O Si Si Si O O O O O Hf O Hf O O Hf Hf Hf Hf Hf O O O Hf O O O O Hf O Hf O O O O O O O O O O O O O Hf O Hf Hf O Hf Hf O O O O Hf Hf O O O Hf O O Hf O Hf Hf Hf O O O Hf O O O O Hf O O Dy Dy O O Dy O O Dy O Dy O O O O Dy O O Ca Ca", "tags": "1110101001101010110001001000111010000111111011110110101010000101001110101111211111112121212222212212122212221221222111112111222111222211221221211111111111111111111", "positions_angstrom": [[1.775, 8.47, 12.192], [7.055, 9.955, 10.105], [2.784, 8.722, 10.906], [6.634, 8.382, 7.378], [10.062, 1.233, 12.105], [3.826, 2.789, 8.692], [8.541, 0.066, 10.419], [9.465, 2.589, 8.145], [0.504, 2.255, 7.681], [8.693, 1.633, 16.37], [1.92, 8.298, 9.582], [0.215, 10.23, 7.639], [6.881, 8.917, 11.358], [9.564, 5.928, 5.958], [5.885, 0.556, 10.269], [0.152, 10.073, 6.003], [8.131, 6.901, 16.188], [6.856, 3.831, 11.184], [8.408, 1.641, 5.708], [4.251, 2.934, 7.153], [5.741, 6.997, 7.379], [3.281, 10.252, 10.696], [5.97, 5.375, 7.3], [7.142, 5.053, 6.236], [6.298, 6.381, 11.004], [5.689, 0.572, 5.97], [8.088, 7.968, 6.834], [10.138, 7.206, 8.268], [9.912, 1.149, 10.555], [2.218, 5.412, 12.373], [6.027, 4.919, 10.32], [8.391, 1.663, 7.343], [3.589, 3.276, 10.214], [6.766, 9.087, 8.82], [2.854, 0.858, 6.016], [1.548, 0.157, 5.344], [4.211, 0.313, 5.3], [0.825, 0.737, 9.836], [0.57, 7.347, 9.586], [6.792, 10.214, 14.448], [4.44, 4.635, 10.434], [9.878, 9.158, 13.329], [2.025, 3.538, 10.476], [4.683, 4.481, 6.853], [0.161, 8.143, 12.354], [5.736, 7.74, 11.661], [5.756, 7.913, 13.291], [9.318, 2.407, 9.728], [3.076, 2.492, 6.091], [7.16, 3.709, 12.781], [1.144, 5.888, 9.918], [6.43, 4.784, 8.736], [10.136, 7.938, 10.815], [9.149, 4.119, 7.749], [5.423, 9.504, 13.884], [2.651, 0.53, 7.626], [4.223, 7.949, 11.104], [9.586, 7.378, 6.735], [9.504, 0.503, 5.31], [8.792, 3.213, 5.31], [6.974, 1.133, 5.12], [4.113, 2.154, 11.259], [6.045, 9.573, 6.465], [4.547, 0.613, 11.224], [5.433, 1.809, 7.007], [8.686, 4.574, 6.255], [10.322, 4.536, 11.658], [9.805, 5.172, 13.044], [1.355, 4.858, 11.158], [1.196, 0.878, 8.26], [8.173, 5.031, 13.113], [10.424, 8.464, 5.838], [8.508, 2.66, 20.153], [3.119, 2.735, 18.332], [1.449, 2.641, 20.261], [8.339, 6.655, 18.207], [10.187, 1.269, 22.065], [3.113, 4.104, 19.845], [8.381, 7.892, 20.088], [1.394, 5.151, 19.782], [4.986, 1.49, 18.551], [10.137, 4.108, 19.713], [10.168, 9.214, 19.679], [6.702, 9.309, 19.72], [6.687, 5.048, 23.453], [1.929, 3.829, 15.881], [4.938, 9.0, 23.818], [4.93, 5.171, 20.143], [4.938, 7.632, 22.348], [4.92, 7.897, 20.285], [3.182, 3.797, 21.868], [6.687, 6.516, 22.059], [10.19, 3.797, 21.871], [10.186, 5.046, 23.456], [3.185, 1.268, 22.062], [8.481, 1.371, 18.382], [4.934, 3.75, 23.818], [1.439, 8.996, 23.819], [1.464, 10.428, 20.103], [10.186, 6.516, 22.063], [4.942, 10.401, 19.918], [1.439, 3.75, 23.83], [1.436, 0.939, 23.88], [8.437, 0.943, 23.879], [1.299, 7.001, 15.917], [8.433, 6.194, 23.877], [6.694, 3.795, 21.87], [4.938, 0.941, 23.872], [3.419, 5.289, 18.086], [4.937, 2.382, 22.347], [6.694, 9.045, 21.864], [1.46, 1.319, 18.702], [1.436, 7.631, 22.345], [1.436, 6.193, 23.877], [8.437, 7.633, 22.345], [3.694, 3.847, 16.591], [4.933, 2.656, 20.205], [10.324, 6.747, 13.175], [10.331, 2.697, 18.233], [1.43, 7.942, 20.077], [10.187, 10.293, 23.451], [3.162, 9.264, 19.766], [10.0, 7.981, 18.045], [8.405, 5.219, 19.84], [3.188, 6.517, 22.063], [6.689, 10.296, 23.449], [10.189, 9.046, 21.864], [3.181, 0.213, 18.148], [6.727, 4.073, 19.752], [8.419, 10.405, 19.835], [1.436, 2.384, 22.354], [8.439, 2.386, 22.352], [3.186, 10.293, 23.449], [8.442, 3.751, 23.829], [6.747, 2.67, 18.318], [9.96, 5.285, 17.869], [3.186, 5.045, 23.454], [6.69, 1.267, 22.06], [6.577, 0.198, 18.001], [4.938, 6.193, 23.88], [8.44, 9.0, 23.821], [4.943, 6.601, 18.723], [3.186, 9.045, 21.863], [4.264, 9.29, 14.911], [6.815, 2.145, 15.396], [6.588, 5.658, 15.148], [5.948, 3.969, 13.793], [4.988, 0.012, 12.652], [2.125, 5.637, 14.514], [6.51, 5.439, 18.088], [7.721, 2.252, 13.222], [1.418, 6.69, 18.069], [10.326, 0.181, 18.197], [8.366, 0.159, 12.858], [4.851, 2.161, 16.475], [0.0, 4.553, 14.334], [3.445, 7.974, 18.164], [7.755, 4.049, 15.826], [9.846, 3.686, 16.229], [4.334, 5.38, 15.504], [6.432, 7.997, 18.175], [9.917, 8.073, 15.558], [4.79, 9.378, 16.904]]}, "structure_after_r2SCAN": {"cell_angstrom": [10.5, 10.5, 29.0], "elements": "O Si Si Si O O O Si O O O O O O O Si O O Si Si O O Si O O Si O O Si O Si O Si O Si O O O Si O O O O O Si Si O O O Si O O O O Si O O Si O O O O O Si O Si O Si Si Si O O O O O Hf O Hf O O Hf Hf Hf Hf Hf O O O Hf O O O O Hf O Hf O O O O O O O O O O O O O Hf O Hf Hf O Hf Hf O O O O Hf Hf O O O Hf O O Hf O Hf Hf Hf O O O Hf O O O O Hf O O Dy Dy O O Dy O O Dy O Dy O O O O Dy O O Ca Ca", "tags": "1110101001101010110001001000111010000111111011110110101010000101001110101111211111112121212222212212122212221221222111112111222111222211221221211111111111111111111", "positions_angstrom": [[1.777, 8.352, 12.2], [7.048, 9.914, 10.128], [2.787, 8.61, 10.916], [6.634, 8.382, 7.378], [10.051, 1.169, 12.108], [3.826, 2.789, 8.692], [8.536, 0.023, 10.429], [9.465, 2.589, 8.145], [0.504, 2.255, 7.681], [8.596, 1.456, 16.41], [1.928, 8.176, 9.594], [0.215, 10.23, 7.639], [6.884, 8.849, 11.358], [9.564, 5.928, 5.958], [5.867, 0.492, 10.329], [0.152, 10.073, 6.003], [8.061, 6.721, 16.232], [6.857, 3.737, 11.174], [8.408, 1.641, 5.708], [4.251, 2.934, 7.153], [5.741, 6.997, 7.379], [3.266, 10.144, 10.687], [5.97, 5.375, 7.3], [7.142, 5.053, 6.236], [6.328, 6.31, 11.0], [5.689, 0.572, 5.97], [8.088, 7.968, 6.834], [10.138, 7.206, 8.268], [9.907, 1.114, 10.556], [2.162, 5.29, 12.386], [6.039, 4.847, 10.33], [8.391, 1.663, 7.343], [3.585, 3.216, 10.231], [6.766, 9.087, 8.82], [2.854, 0.858, 6.016], [1.548, 0.157, 5.344], [4.211, 0.313, 5.3], [0.823, 0.713, 9.832], [0.555, 7.264, 9.601], [6.77, 10.124, 14.423], [4.454, 4.559, 10.473], [9.883, 9.033, 13.354], [2.013, 3.458, 10.458], [4.683, 4.481, 6.853], [0.165, 8.015, 12.379], [5.75, 7.655, 11.663], [5.768, 7.822, 13.284], [9.315, 2.37, 9.723], [3.076, 2.492, 6.091], [7.133, 3.588, 12.784], [1.076, 5.782, 9.919], [6.43, 4.784, 8.736], [10.132, 7.85, 10.836], [9.149, 4.119, 7.749], [5.408, 9.388, 13.894], [2.651, 0.53, 7.626], [4.234, 7.848, 11.106], [9.586, 7.378, 6.735], [9.504, 0.503, 5.31], [8.792, 3.213, 5.31], [6.974, 1.133, 5.12], [4.068, 2.061, 11.261], [6.045, 9.573, 6.465], [4.508, 0.52, 11.253], [5.433, 1.809, 7.007], [8.686, 4.574, 6.255], [10.295, 4.391, 11.666], [9.78, 5.032, 13.054], [1.315, 4.752, 11.157], [1.196, 0.878, 8.26], [8.154, 4.891, 13.13], [10.424, 8.464, 5.838], [8.413, 2.466, 20.179], [3.027, 2.531, 18.361], [1.349, 2.446, 20.285], [8.255, 6.455, 18.243], [10.082, 1.077, 22.095], [3.014, 3.902, 19.875], [8.28, 7.696, 20.11], [1.292, 4.952, 19.807], [4.898, 1.295, 18.586], [10.041, 3.903, 19.741], [10.07, 9.019, 19.71], [6.604, 9.11, 19.752], [6.582, 4.856, 23.483], [1.841, 3.622, 15.904], [4.833, 8.808, 23.848], [4.83, 4.981, 20.178], [4.833, 7.44, 22.377], [4.818, 7.701, 20.309], [3.077, 3.605, 21.898], [6.581, 6.324, 22.089], [10.085, 3.605, 21.9], [10.081, 4.854, 23.486], [3.079, 1.076, 22.092], [8.379, 1.174, 18.418], [4.829, 3.558, 23.848], [1.334, 8.804, 23.849], [1.364, 10.238, 20.134], [10.08, 6.324, 22.093], [4.842, 10.206, 19.941], [1.334, 3.558, 23.86], [1.331, 0.747, 23.91], [8.331, 0.751, 23.909], [1.201, 6.776, 15.946], [8.328, 6.002, 23.907], [6.588, 3.603, 21.9], [4.832, 0.749, 23.902], [3.315, 5.082, 18.12], [4.832, 2.19, 22.376], [6.589, 8.853, 21.894], [1.36, 1.118, 18.733], [1.331, 7.439, 22.375], [1.33, 6.001, 23.907], [8.332, 7.441, 22.375], [3.593, 3.631, 16.631], [4.83, 2.465, 20.229], [10.304, 6.608, 13.166], [10.241, 2.5, 18.256], [1.329, 7.746, 20.099], [10.082, 10.101, 23.48], [3.059, 9.066, 19.793], [9.915, 7.78, 18.076], [8.31, 5.023, 19.874], [3.083, 6.325, 22.093], [6.584, 10.104, 23.479], [10.084, 8.854, 21.893], [3.084, 0.011, 18.177], [6.629, 3.884, 19.782], [8.32, 10.21, 19.868], [1.331, 2.192, 22.384], [8.334, 2.194, 22.382], [3.081, 10.101, 23.479], [8.337, 3.559, 23.859], [6.651, 2.484, 18.347], [9.859, 5.074, 17.891], [3.08, 4.853, 23.484], [6.585, 1.075, 22.09], [6.492, 0.001, 18.042], [4.833, 6.001, 23.91], [8.335, 8.808, 23.85], [4.84, 6.399, 18.753], [3.081, 8.853, 21.892], [4.268, 9.129, 14.931], [6.745, 1.965, 15.4], [6.503, 5.473, 15.223], [5.902, 3.855, 13.769], [4.908, -0.108, 12.68], [2.07, 5.432, 14.56], [6.418, 5.242, 18.113], [7.678, 2.123, 13.224], [1.322, 6.478, 18.113], [10.225, -0.019, 18.233], [8.386, 0.04, 12.854], [4.783, 1.972, 16.491], [-0.041, 4.412, 14.353], [3.338, 7.767, 18.194], [7.687, 3.87, 15.836], [9.778, 3.486, 16.247], [4.252, 5.173, 15.565], [6.324, 7.803, 18.2], [9.851, 7.9, 15.614], [4.706, 9.18, 16.952]]}, "notes_on_the_results": {"known_limit": "Where our DFT code holds a lanthanide's 4f shell in the core, it uses pslibrary's PAW files with an added f projector. That projector was set by agreement with VASP, so a repeat in VASP isn't wholly independent. "}, "run_times": ["melt and quench of 2 cells with the learned potential PET-MAD, 64 runs (163 atoms): 2,611 to 8,496 s each on 4 vCPUs (AMD EPYC, Intel Xeon).", "r²SCAN relaxation in our DFT code, 128 runs (163 atoms): 133 to 1,072 s each on 16 vCPUs (AMD EPYC, Intel Xeon).", "HSE06 single point in our DFT code, 4 runs (163 atoms): 507 to 1,267 s each on 16 vCPUs (AMD EPYC, Intel Xeon)."]}